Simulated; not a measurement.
{"formula": "Ba2PtSn", "space_group": "P2_1/m", "property": "electric field gradients and quadrupole couplings", "method": {"name": "r²SCAN", "program": "dft", "known_error": "In our tests on 74 crystals, 83 quadrupole couplings of various elements lay typically 10% from the measured ones, and within 25% four times in five, though small ones can be far off."}, "notes": ["The gradients are for atoms at rest. Vzz is the tensor's principal value of largest size. A coupling is the size of eQVzz/h, for the isotope's tabulated quadrupole moment Q (Stone, IAEA, INDC(NDS)-0833, 2021). A site's number counts its element's sites in the structure's order.", "Spin–orbit coupling is left out, which can move the gradients at and beside Pt and Sn. In our tests it moved some heavy elements' by next to nothing, and Bi's in Bi₂Se₃ by over half."], "caution": "Some of these results are doubtful; see the notes after them.", "structure": {"cell": {"a": 6.081, "b": 5.025, "c": 9.419, "beta": 99.88}, "sites": [["Ba", "2e", 0.2185, 0.25, 0.4514], ["Ba", "2e", 0.7275, 0.25, 0.9074], ["Pt", "2e", 0.1716, 0.25, 0.7779], ["Sn", "2e", 0.6842, 0.25, 0.264]], "relaxed_in": "r²SCAN", "starting_structure": "a calculated one from the Alexandria database"}, "values": {"sites": {"Ba1": {"Vzz_1e21_V_per_m2": -6.17, "asymmetry": 0.68, "Vzz_axis": "at 32° to its shortest bond (to Pt)", "isotope": "137Ba", "quadrupole_coupling_size_MHz": 35.2, "highest_NQR_line_MHz": 18.9}, "Ba2": {"Vzz_1e21_V_per_m2": 2.13, "asymmetry": 0.99, "isotope": "137Ba", "quadrupole_coupling_size_MHz": 12.1, "highest_NQR_line_MHz": 6.99}, "Pt": {"Vzz_1e21_V_per_m2": null}, "Sn": {"Vzz_1e21_V_per_m2": 4.79, "asymmetry": 0.76}}}, "ground_state": {"method": "r²SCAN", "program": "dft", "energy_above_hull_meV_per_atom": 54, "magnetic_order": "none"}, "notes_on_the_results": {"notes": ["In 10²¹ V/m², Vzz comes out as −45.0 (asymmetry 0.21) at Pt. That isn't given as a value, since this run lacks the harder PAW data that we use for that element.", "At Sn, a coarser mesh of k-points may change the gradient by up to a quarter, or by 0.04 × 10²¹ V/m² where it is small.", "Where the asymmetry is near 1, Vzz's sign and axis say little.", "The remaining notes are on the crystal's structure and ground state.", "The ground state's bands, in r²SCAN, touch or overlap only slightly, and that functional can close a real gap."]}, "run_times": {"this_property": ["r²SCAN single point with electric field gradients, 2 runs (8 atoms): 24 s (700 k-points) and 31 s (1,386 k-points) on 16 vCPUs (AMD EPYC)."]}}